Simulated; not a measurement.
{"material": "amorphous Zr₄₁Si₂₆Al₂₃Hf₁₀ oxide", "family": "amorphous high-κ oxides", "design": {"base": "Zr", "second": "Hf", "second_percent": 10, "third": "Al", "third_percent": 23, "fourth": "Si", "fourth_percent": 26, "nitrogen": 0}, "nominal_atomic_percent": {"Al": 7.97, "Hf": 3.47, "O": 65.34, "Si": 9.01, "Zr": 14.21}, "method": "One cell of this glass, which learned potentials quenched from the melt and DFT then relaxed. One cell's values scatter about the glass's. Springs kept the hot anions from pairing. So fast a quench leaves more disorder than a real glass has, and the composition may really crystallise or unmix. VASP then calculated the cells in r²SCAN+rVV10 at one k-point, without spin. A cell counts as relaxed if no force is over 0.15 eV/Å. A learned potential proposes how the ions follow a strain or a field, and directions in which it slides are pinned. That can leave one cell's modulus a fifth too high. The moduli are Voigt's averages, an upper bound. Neighbours are counted within 1.32 times the cation's usual distance to its three nearest anions, and their means are over the cations. The mean bond length averages each kind of bond's median. The formation energy is from the elements' crystals and molecules, whose runs had their own cutoff and k-meshes, with no correction. The electrons' responses are plain r²SCAN's. The spectrum is of independent electrons on a finer mesh, with the empty bands raised by HSE06's shift. Tauc's line is fitted where α is 30,000 to 200,000 per cm, and no gap is given where it ends well below the cells' lowest transitions. The index is at 633 nm, from ε∞ in a finite field, with that spectrum's dispersion.", "check_against_measurements": {"summary": "Against measurements on dense films and bulk glasses of oxides and oxynitrides, this method's mean error, and its root-mean-square error in a change, were: density 1% low and 5% (45 cases); Young's modulus 18% low and 21% (29 cases); index 1% high and 3% (34 cases); dielectric constant κ 3% low and 37% (76 cases); Tauc gap 13% low and 23% (31 cases, and 1 with no value). Over amorphous materials of all sorts, they were 1% high and 2% for 50 bond lengths, and 1% high and 13% for 53 coordination numbers. No formation energy or thermal conductivity was compared.", "properties": {"density": {"bar": "met", "least_change_taken_as_resolved": "12%"}, "Young's modulus": {"bar": "missed, with an error in a change of 21% (23% among films), against a bar of 11% and 64% for predicting no change", "least_change_taken_as_resolved": "26%"}, "refractive index": {"bar": "missed, with an error in a change of 4.1% among films, against a bar of 3.5% and 19% for predicting no change", "least_change_taken_as_resolved": "7%"}, "dielectric constant κ": {"bar": "missed, with an error in a change of 37% (45% among films), against a bar of 15% and 90% for predicting no change", "least_change_taken_as_resolved": "57%"}, "Tauc gap": {"bar": "missed, with an error in a change of 23%, against a bar of 9% and 39% for predicting no change", "least_change_taken_as_resolved": "26%"}, "mean bond length": {"bar": "missed, with an error in a change of 2.7% among films, against a bar of 2% and 22% for predicting no change", "least_change_taken_as_resolved": "4%"}, "mean coordination number": {"bar": "missed, with an error in a change of 13% (15% among films), against a bar of 10% and 69% for predicting no change", "least_change_taken_as_resolved": "17%"}}}, "known_limit": "In the comparison with measurements, five of nine films with much La or Zr had a calculated κ of 1.6 to 1.8 times the measured one, though two of LaLuO₃ had a third too little. So a rise in κ that comes from adding either may not be real.", "atoms_in_the_cell": {"Al": 8, "Hf": 3, "O": 66, "Si": 9, "Zr": 15}, "density_g_per_cm3": 4.404, "mean_coordination": 5.114, "mean_bond_length_angstrom": 1.963, "formation_energy_ev_per_atom": -3.344, "failures": ["It gave no elastic constants. They came out unstable, which this method's noise can cause."], "structure_from_the_learned_potential": {"cubic_cell_side_angstrom": 10.923, "positions_angstrom": {"Al": [[3.591, 10.306, 3.004], [3.952, 1.676, 7.981], [6.706, 6.989, 10.892], [7.554, 9.473, 9.668], [2.437, 7.627, 4.76], [9.635, 8.734, 7.701], [8.912, 0.89, 7.621], [4.427, 2.393, 2.428]], "Hf": [[4.351, 4.476, 0.445], [9.993, 8.05, 4.215], [4.613, 9.488, 6.686]], "O": [[3.096, 3.012, 1.44], [0.512, 9.468, 0.466], [9.16, 0.76, 5.919], [2.307, 2.112, 8.39], [8.509, 5.363, 4.924], [2.43, 3.496, 5.734], [8.318, 9.315, 0.369], [4.847, 3.651, 3.682], [6.946, 7.847, 9.367], [4.947, 9.112, 3.067], [3.518, 8.856, 5.295], [3.325, 4.148, 9.725], [5.701, 10.901, 5.881], [7.942, 8.005, 3.67], [6.031, 8.076, 1.128], [8.336, 6.532, 0.414], [9.931, 2.098, 0.868], [6.014, 7.965, 6.561], [7.127, 2.117, 5.175], [3.448, 0.034, 7.542], [0.302, 9.422, 7.682], [10.418, 5.812, 7.145], [2.438, 9.765, 9.73], [9.859, 7.733, 9.196], [5.073, 1.923, 9.295], [5.842, 5.706, 4.561], [2.902, 5.638, 1.292], [4.389, 0.87, 3.085], [10.488, 7.599, 2.311], [4.63, 5.181, 7.327], [1.954, 10.525, 3.536], [0.953, 8.532, 5.086], [1.904, 7.324, 8.705], [7.446, 4.097, 2.872], [7.011, 1.246, 7.689], [6.857, 0.471, 1.518], [7.779, 1.555, 10.123], [10.309, 3.651, 5.492], [8.025, 3.821, 0.152], [9.065, 8.021, 6.144], [0.773, 3.826, 2.798], [10.306, 10.005, 4.011], [3.123, 9.556, 1.392], [1.296, 4.536, 8.101], [7.665, 10.714, 3.903], [4.862, 2.415, 6.589], [5.388, 5.663, 1.977], [10.47, 1.122, 8.613], [4.25, 8.244, 8.319], [9.809, 4.804, 9.842], [9.861, 4.973, 1.717], [8.961, 2.083, 3.402], [1.811, 0.754, 0.608], [5.649, 2.979, 1.25], [7.355, 5.812, 7.238], [6.148, 10.477, 9.522], [2.699, 6.03, 5.452], [0.894, 3.204, 10.315], [3.606, 7.603, 10.71], [5.66, 5.725, 10.178], [0.143, 5.975, 4.208], [8.856, 2.903, 7.911], [1.076, 0.283, 5.878], [8.585, 10.056, 8.294], [2.452, 7.337, 3.032], [0.465, 6.52, 0.179]], "Si": [[1.972, 10.11, 0.385], [2.002, 3.516, 9.132], [6.444, 1.105, 9.297], [3.022, 8.244, 9.38], [8.339, 1.075, 4.576], [9.002, 5.079, 0.349], [6.144, 1.454, 6.256], [5.998, 4.774, 3.206], [0.873, 10.185, 4.644]], "Zr": [[6.841, 9.619, 2.423], [1.008, 4.852, 5.891], [1.092, 2.456, 1.293], [4.131, 4.434, 5.612], [4.077, 7.559, 1.696], [9.988, 8.186, 0.43], [9.559, 4.15, 3.626], [8.906, 4.58, 6.826], [1.256, 0.12, 7.811], [9.644, 2.654, 9.841], [7.309, 7.039, 5.371], [7.661, 2.231, 1.471], [0.324, 6.239, 9.073], [5.697, 6.576, 8.205], [1.02, 5.949, 2.149]]}}, "structure_relaxed_by_dft": {"cubic_cell_side_angstrom": 10.893, "positions_angstrom": {"Al": [[3.597, 10.255, 3.029], [3.945, 1.679, 7.961], [6.686, 6.958, 10.862], [7.514, 9.456, 9.647], [2.432, 7.616, 4.753], [9.599, 8.719, 7.671], [8.886, 0.893, 7.611], [4.42, 2.362, 2.423]], "Hf": [[4.341, 4.446, 0.447], [9.974, 8.025, 4.199], [4.614, 9.469, 6.663]], "O": [[3.093, 2.992, 1.44], [0.53, 9.443, 0.467], [9.151, 0.75, 5.911], [2.303, 2.109, 8.374], [8.477, 5.356, 4.914], [2.411, 3.477, 5.723], [8.288, 9.302, 0.373], [4.836, 3.633, 3.663], [6.924, 7.825, 9.341], [4.949, 9.061, 3.074], [3.507, 8.862, 5.261], [3.296, 4.172, 9.699], [5.713, 10.87, 5.853], [7.924, 7.977, 3.639], [6.003, 8.055, 1.106], [8.316, 6.519, 0.42], [9.905, 2.086, 0.882], [5.994, 7.946, 6.541], [7.134, 2.129, 5.166], [3.455, 0.036, 7.527], [0.294, 9.402, 7.649], [10.366, 5.805, 7.113], [2.442, 9.736, 9.695], [9.818, 7.717, 9.163], [5.056, 1.952, 9.283], [5.818, 5.696, 4.548], [2.904, 5.602, 1.318], [4.38, 0.857, 3.12], [10.455, 7.586, 2.295], [4.596, 5.156, 7.309], [1.947, 10.485, 3.509], [0.948, 8.514, 5.087], [1.886, 7.312, 8.634], [7.434, 4.081, 2.873], [6.985, 1.252, 7.675], [6.812, 0.462, 1.501], [7.77, 1.535, 10.101], [10.274, 3.636, 5.478], [7.991, 3.803, 0.149], [9.029, 8.012, 6.119], [0.79, 3.843, 2.806], [10.278, 9.986, 3.995], [3.146, 9.536, 1.386], [1.261, 4.511, 8.074], [7.652, 10.688, 3.884], [4.85, 2.413, 6.567], [5.391, 5.648, 1.956], [10.446, 1.107, 8.608], [4.239, 8.223, 8.287], [9.775, 4.79, 9.81], [9.846, 4.948, 1.701], [8.959, 2.073, 3.392], [1.824, 0.766, 0.584], [5.64, 2.953, 1.248], [7.325, 5.795, 7.223], [6.105, 10.454, 9.499], [2.687, 6.016, 5.433], [0.89, 3.197, 10.307], [3.567, 7.549, 10.671], [5.653, 5.691, 10.146], [0.119, 5.974, 4.2], [8.843, 2.872, 7.898], [1.089, 0.307, 5.859], [8.549, 10.037, 8.278], [2.437, 7.336, 3.028], [0.472, 6.501, 0.168]], "Si": [[1.991, 10.09, 0.38], [1.986, 3.509, 9.112], [6.418, 1.113, 9.282], [3.006, 8.21, 9.34], [8.339, 1.066, 4.565], [8.97, 5.06, 0.347], [6.137, 1.458, 6.234], [5.983, 4.762, 3.195], [0.875, 10.167, 4.635]], "Zr": [[6.831, 9.579, 2.4], [0.995, 4.84, 5.879], [1.086, 2.442, 1.32], [4.112, 4.409, 5.59], [4.063, 7.535, 1.687], [9.96, 8.177, 0.425], [9.529, 4.149, 3.62], [8.862, 4.557, 6.815], [1.264, 0.123, 7.797], [9.631, 2.641, 9.821], [7.284, 7.035, 5.341], [7.653, 2.206, 1.473], [0.312, 6.226, 9.041], [5.672, 6.548, 8.182], [1.018, 5.938, 2.143]]}}, "run_times": ["melt and quench on the learned potential PET-MAD-S 1.6 (with VASP's single points, to correct its pressure), 6 runs (98 to 101 atoms): 3,612 to 5,515 s each on 4 vCPUs (AMD EPYC, Intel Xeon).", "r²SCAN+rVV10 relaxation in VASP, 6 runs (98 to 101 atoms): 318 to 1,046 s each on 16 vCPUs (AMD EPYC, Intel Xeon).", "r²SCAN response to a field in VASP, 4 runs (98 to 101 atoms): 910 to 2,327 s each on 16 vCPUs (AMD EPYC, Intel Xeon).", "r²SCAN+rVV10 force constants in VASP, 4 runs (98 to 101 atoms): 573 to 801 s each on 16 vCPUs (AMD EPYC, Intel Xeon).", "r²SCAN+rVV10 elastic constants in VASP, 5 runs (98 to 101 atoms): 697 to 1,769 s each on 16 vCPUs (AMD EPYC).", "HSE06 levels in VASP, 4 runs (98 to 101 atoms): 172 to 358 s each on 16 vCPUs (AMD EPYC).", "r²SCAN optical spectrum in VASP, 4 runs (98 to 101 atoms): 626 to 1,014 s each on 16 vCPUs (AMD EPYC).", "r²SCAN+rVV10 elastic constants in VASP, with no result: 1,217 s on 16 vCPUs (Intel Xeon)."]}